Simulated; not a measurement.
{"formula": "CsCoPu2S4", "space_group": "Cmcm", "property": "magnetic ground state among collinear orders", "method": {"name": "r²SCAN", "program": "dft", "known_error": "On compounds of Ce, Yb and the actinides in our tests, it told rightly whether a magnet has a net moment or is an antiferromagnet in 29 of 41, and gave moments to 30 of 43 that have no magnetic order."}, "notes": ["The moments are spins alone, and a site's is that within a sphere whose radius is about 0.4 of its atom's shortest bond.", "A label such as S1 counts that element's sites, in the structure's order.", "The values with spin–orbit coupling rest on a further run, with no atom moved and the spins started along c. All the others leave it out. A small change in an actinide's spin doesn't show that the coupling matters little.", "A partly filled 5f shell has several states in r²SCAN, and a calculation can end in one that is up to 0.1 eV per atom above the lowest, with another gap and another ranking of the magnetic orders. In our tests, r²SCAN's volumes for metals with moments on plutonium ran from 6% too small to 10% too large.", "The moments on plutonium are the spins alone, without the orbital moment, which opposes the spin and is usually as large or larger. The real moments on plutonium, and their order, may be quite different, and in many such metals they vanish. With five 5f electrons plutonium's real moment is about 1 μB at most, and with six it is zero, so a larger spin here doesn't mean a larger real moment.", "The fillings of the 5f orbitals in these states weren't compared, so some of the difference between them may not be a coupling of the spins.", "Plain r²SCAN's moments in the antiferromagnetic metals that we tested were about right where the measured ones are large, but 1 to 2 μB too high where those are about 2 μB or less. Plain r²SCAN also gives moments, small or large, to many metals that have no magnetic order.", "DFT can miss strong correlation in the 5f bands of plutonium, so the real states at the Fermi level may be quite different.", "Without a U, r²SCAN can turn an insulating sulfide or selenide with moments into a metal, as r²SCAN did GaV₄S₈ in our tests, though most such metals had no gap in HSE06 either.", "r²SCAN puts the magnetic metals Cr, Fe and Co too low in energy beside many of their compounds, so this crystal's energy above the hull may be too high."], "caution": "Some of these results are doubtful; see the notes after them.", "structure": {"cell": {"a": 4.055, "b": 14.46, "c": 13.829}, "sites": [["Cs", "4c", 0, 0.1055, 0.25], ["Co", "4c", 0, 0.8378, 0.25], ["Pu", "8f", 0, 0.3666, 0.0559], ["S", "4a", 0, 0, 0], ["S", "4c", 0, 0.4155, 0.25], ["S", "8f", 0, 0.2529, 0.6104]], "relaxed_in": "r²SCAN", "starting_structure": "a calculated one from the Alexandria database"}, "values": {"magnetic_order": "antiferromagnetic", "kind_of_order_is_decided_in_this_method": true, "net_moment_μB_per_formula_unit": 0.0, "site_moments_μB": {"Co": [1.93, -1.93], "Pu": [4.78, -4.78], "S1": [0.08, -0.08], "S2": [0.1, -0.1], "S3": [0.05, -0.05]}, "with_spin_orbit": {"sizes_of_spin_moments_μB": {"Co": 1.91, "Pu": 4.6}}, "without_it_on_the_same_k_points": {"sizes_of_spin_moments_μB": {"Co": 1.93, "Pu": 4.78}}, "list_of_orders": [{"order": "the ground state's order (spins opposed in all of the Co–Pu pairs at 3.40 Å, none of the Pu–Pu pairs at 4.13 Å, none of the Co–Pu pairs at 5.18 Å, none of the Pu–Pu pairs at 5.37 Å and none at 5.82 Å)", "energy_meV_per_magnetic_atom": -56}, {"order": "spins opposed in all of the Co–Pu pairs at 3.40 Å, all of the Pu–Pu pairs at 4.13 Å, none of the Co–Pu pairs at 5.18 Å, none of the Pu–Pu pairs at 5.37 Å and all at 5.82 Å", "energy_meV_per_magnetic_atom": -51}, {"order": "spins opposed in 3/4 of the Co–Pu pairs at 3.40 Å, half of the Pu–Pu pairs at 4.13 Å, 1/4 of the Co–Pu pairs at 5.18 Å, half of the Pu–Pu pairs at 5.37 Å and half at 5.82 Å", "energy_meV_per_magnetic_atom": -39}, {"order": "parallel spins", "energy_meV_per_magnetic_atom": 0}, {"order": "Co opposed to Pu (spins opposed in all of the Co–Pu pairs at 3.40 Å, none of the Pu–Pu pairs at 4.13 Å, all of the Co–Pu pairs at 5.18 Å, none of the Pu–Pu pairs at 5.37 Å and none at 5.82 Å)", "energy_meV_per_magnetic_atom": 4.2}]}, "ground_state": {"method": "r²SCAN", "program": "dft", "energy_above_hull_meV_per_atom": 16}, "notes_on_the_results": {"notes": ["By their coarse meshes of k-points, the list's energies can be several meV off.", "Spins are opposed in all of the Co–Pu pairs at 3.39 Å and in none of the Co–Co pairs at 4.06 Å. The spins form alternating (100) layers, 2.0 Å apart. The pairs that S bridges at over 140° are Co–S–Pu at 5.16 Å (179°), all parallel; and Pu–S–Pu at 5.37 Å (151°) and 5.81 Å (180°), all parallel.", "This is the lowest state found from 26 collinear starts. The list's distances and energies, per Co or Pu atom, are from rougher runs with fewer k-points, on the structure relaxed from parallel spins. With the two compared states relaxed and with the full k-points, this state lies 58 meV per Co or Pu atom below parallel spins. The list leaves out further states, from −35 up."]}}